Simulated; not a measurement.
{"formula": "Er2B2O5Cl2", "space_group": "Pbam", "property": "orbital make-up of the electronic states", "method": {"name": "r²SCAN, with Löwdin's projections of the states", "program": "our DFT code", "known_error": "In our tests on 61 crystals, our DFT code and VASP agreed within 0.05 eV on a centre and 1 point on a share nine times in ten, but another choice of orbitals often changes a share by 10 to 60% of itself, and typically moves a centre by 0.1 eV, or by 0.3 for an early metal's d and 0.7 for a metal's p."}, "notes": ["Our DFT code projects the states on free atoms' orbitals, made orthogonal by Löwdin's method, and our own script averages over energy, so counts and shares are approximate.", "A shell's centre is the mean energy of the middle 80% of its filled states, over all its element's atoms, and its marks are the means around their 10% and 90% points. Its count includes its share of the bonds, so a formally empty shell has one too.", "What a shell has below the lowest energy that is counted, as in the 2s bands of N, O and F, is left out, so its count can be short.", "Energies are from the valence-band top, and states are counted down to −12 eV. A shell may have gaps between its marks, so its centre is a mean and needn't be a level. Weight in a distant band can pull a mark far out, and the centre too.", "The shares of the highest filled and the lowest empty state are means over any states that are degenerate with them. Those within 0.3 eV can differ, since a flatter band nearby can outweigh that state.", "The rest of the states lies in shells that aren't named, such as most elements' outer s, or in no orbital, as between the atoms. Most metals' empty p shells aren't projected on, so their neighbours' counts and shares take in part of that weight.", "The d shell of Er is wide enough to take in part of the neighbours' states, so its weight in the filled states can be too high.", "The remaining notes are on the crystal's structure and ground state.", "Er is calculated as trivalent, with its 4f electrons held in the core, so their moment and levels are left out. Its PAW file is pslibrary's, regenerated with an added f projector that was set by agreement with VASP.", "The gap in r²SCAN is usually too narrow, but the 4f levels that are left out, above all Pr's and Tb's, can really lie inside a wide gap, and make the real one narrower still."], "values": {"filled_shells": {"Er 5d": {"electrons_per_atom": 1.2, "centre_eV": -2.49, "lower_mark_eV": -5.3, "upper_mark_eV": -0.9}, "B 2p": {"electrons_per_atom": 1.0, "centre_eV": -4.26, "lower_mark_eV": -7.0, "upper_mark_eV": -2.7}, "O 2p": {"electrons_per_atom": 4.9, "centre_eV": -2.69, "lower_mark_eV": -5.9, "upper_mark_eV": -0.7}, "Cl 3p": {"electrons_per_atom": 5.5, "centre_eV": -0.97, "lower_mark_eV": -2.3, "upper_mark_eV": -0.2}}, "shares_within_0.3_eV_of_the_valence_band_top_percent": {"Cl 3p": 78, "O 2p": 20, "Er 5d": 2, "the rest": 1}, "shares_within_0.3_eV_of_the_conduction_band_bottom_percent": {"Er 5d": 78, "B 2p": 15, "O 2p": 2, "Cl 3p": 1, "the rest": 4}, "shares_of_the_highest_filled_state_percent": {"Cl 3p": 84, "O 2p": 15, "the rest": 1}, "shares_of_the_lowest_empty_state_percent": {"Er 5d": 77, "B 2p": 18, "O 2p": 2, "the rest": 3}}, "structure": {"cell": {"a": 9.99, "b": 14.765, "c": 5.257}, "sites": [["Er", "4g", 0.0299, 0.1211, 0], ["Er", "4g", 0.07, 0.6087, 0], ["B", "4g", 0.1972, 0.2669, 0], ["B", "4g", 0.2446, 0.9342, 0], ["O", "4g", 0.0617, 0.2757, 0], ["O", "4g", 0.128, 0.4634, 0], ["O", "4g", 0.1335, 0.9876, 0], ["O", "4g", 0.2125, 0.84, 0], ["O", "4g", 0.2425, 0.1803, 0], ["Cl", "4h", 0.0097, 0.1309, 0.5], ["Cl", "4h", 0.0859, 0.6108, 0.5]], "relaxed_in": "r²SCAN", "starting_structure": "a measured one from the Crystallography Open Database"}, "ground_state": {"method": "r²SCAN", "program": "our DFT code", "energy_above_hull_meV_per_atom": 6, "magnetic_order_without_4f_moments": "none"}, "run_times": {"this_property": ["Our DFT code, r²SCAN single point with density of states (44 atoms, 45 k-points, 264-point k-mesh for the density of states): 1.7 min on 16 vCPUs (AMD EPYC)."]}}